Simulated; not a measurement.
{"material": "Cu₆Sn₅ with Pt on 6 of 12 Cu sites and Sb on 1 of 10 Sn sites", "family": "alloyed compounds of solder joints and wire bonds", "design": {"compound": "Cu6Sn5", "pad_additive": "Pt", "pad_percent": 50, "solder_additive": "Sb", "solder_percent": 10}, "formula": "Cu6Pt6Sn9Sb", "started_from": "a measured structure of the plain compound (Larsson et al., Acta Crystallographica B, 1994; Crystallography Open Database 2101211)", "space_group_of_that_start": "C2/c", "method": "r²SCAN, at 0 K, with the cell and atoms relaxed and without spin–orbit coupling", "check_against_measurements": {"summary": "For plain compounds the change of volume passed its check against diffraction, where differences between two missed by 1.6 percentage points (root mean square, 106 crystals), or 2.1 for those of Fe and Co (19). So did an additive's effect on it in alloys without Fe or Co, missing by 0.8 in 10 series. The heat was compared with calorimetry on 52 crystals, and on 11 additions, whose effects it missed by 3.7 kJ for each mole of atoms, against a bar of 2.5, and the energy above rivals is unchecked.", "properties": {"change of volume": {"bar": "missed, with an error in an additive's effect of 1.01 percentage points in alloys with Fe or Co, the only ones that missed, against a bar of 1 and 1.7 for predicting no change", "least_change_taken_as_resolved": "2.2 percentage points"}, "heat of reaction": {"bar": "missed, with an error in a change of 11 kJ for each mole of atoms, against a bar of 8 and 27 for predicting no change", "least_change_taken_as_resolved": "11.1 kJ/mol of atoms"}}}, "warnings": "The compound is in the lowest of the ordered structures that were tried, which isn't always the one that is known, and it may form only when hot or under pressure. Most measured compounds of Cu, Ni, Fe and Co give out more heat than is calculated, so a positive heat needn't mean that one doesn't form. The rivals are the elements and a list of binary compounds, calculated in the same way, with no solid solutions or ternary compounds. Phonons aren't tested.", "volume_change_on_forming_from_the_solid_elements_percent": -6.75, "heat_of_formation_kJ_per_mole_of_atoms": -35.85, "energy_above_its_rivals_kJ_per_mole_of_atoms": 3.72, "rivals_lowest_mixture_by_shares_of_the_atoms": {"Cu": 0.273, "Pt2Sn3": 0.455, "PtSb2": 0.068, "PtSn2": 0.205}, "largest_move_of_an_atom_on_relaxing_angstrom": 0.23, "largest_strain_of_the_cells_shape_percent": 2.7, "passes_the_test_of_stability": true, "test_of_stability": "On relaxing, no atom moves by over 0.6 Å and the cell's shape strains by at most 12%. The crystal also lies at most 5 kJ for each mole of atoms above its rivals, or, if the compound without additives already lies above its own rivals, at most 5 kJ more than that.", "volume_cubic_angstrom_per_atom": 18.653, "density_g_per_cm3": 11.095, "structure_before_relaxing": {"cell_angstrom": [[6.7163, 0.0, 0.0], [2.6372, 6.1769, 0.0], [1.2774, 0.8436, 9.8774]], "symbols": ["Cu", "Cu", "Cu", "Cu", "Cu", "Pt", "Pt", "Cu", "Pt", "Pt", "Pt", "Pt", "Sn", "Sn", "Sb", "Sn", "Sn", "Sn", "Sn", "Sn", "Sn", "Sn"], "fractional_positions": [[0.0, 0.0, 0.0], [0.0, 0.0, 0.5], [0.1667, 0.8333, 0.25], [0.8333, 0.1667, 0.75], [0.3862, 0.4138, 0.2], [0.6138, 0.5862, 0.8], [0.5862, 0.6138, 0.3], [0.4138, 0.3862, 0.7], [0.811, 0.7972, 0.8917], [0.189, 0.2028, 0.1083], [0.2028, 0.189, 0.6083], [0.7972, 0.811, 0.3917], [0.8057, 0.1943, 0.25], [0.1943, 0.8057, 0.75], [0.2389, 0.5445, 0.4666], [0.7611, 0.4555, 0.5334], [0.4555, 0.7611, 0.0334], [0.5445, 0.2389, 0.9666], [0.9551, 0.6217, 0.1442], [0.0449, 0.3783, 0.8558], [0.3783, 0.0449, 0.3558], [0.6217, 0.9551, 0.6442]]}, "structure_after_relaxing": {"cell_angstrom": [[6.8246, 0.077, 0.0763], [2.7504, 6.2427, 0.0727], [1.4191, 0.9313, 9.7023]], "symbols": ["Cu", "Cu", "Cu", "Cu", "Cu", "Pt", "Pt", "Cu", "Pt", "Pt", "Pt", "Pt", "Sn", "Sn", "Sb", "Sn", "Sn", "Sn", "Sn", "Sn", "Sn", "Sn"], "fractional_positions": [[0.00541, -0.00116, 0.00223], [-0.00681, 0.01631, 0.49872], [0.16192, 0.83188, 0.24084], [0.83348, 0.16202, 0.74192], [0.36339, 0.42442, 0.20478], [0.60054, 0.57489, 0.8009], [0.57504, 0.59996, 0.30245], [0.42217, 0.35852, 0.71232], [0.82569, 0.80536, 0.89282], [0.19687, 0.19789, 0.10311], [0.20102, 0.19478, 0.60155], [0.80825, 0.82253, 0.39467], [0.80085, 0.19537, 0.23768], [0.19662, 0.80372, 0.74], [0.22387, 0.57455, 0.47869], [0.77576, 0.45782, 0.53406], [0.45898, 0.77636, 0.03295], [0.57054, 0.22377, 0.97721], [0.94336, 0.62463, 0.1482], [0.04016, 0.37234, 0.85381], [0.37698, 0.03981, 0.35187], [0.62588, 0.94423, 0.64923]]}, "additives_sites": "One ordered arrangement, the lowest that the learned potential PET-MAD found on relaxing candidates. It also gave the starting volume.", "run_times": ["search of arrangements with the learned potential PET-MAD (22 atoms): 65 s on 16 vCPUs (Intel Xeon).", "r²SCAN relaxation of the cell (22 atoms): 949 s on 16 vCPUs (Intel Xeon).", "r²SCAN relaxation of the cell (22 atoms): 799 s on 60 vCPUs (AMD EPYC).", "r²SCAN bands in the DFT code (22 atoms): 205 s on 60 vCPUs (AMD EPYC)."]}